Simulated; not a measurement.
{"series": "Guests put into the same voids of amorphous Ti₃₇Al₂₇C₃₆, in which only the guest changes", "guest": "La", "host": "amorphous Ti₃₇Al₂₇C₃₆", "what": "One extra La atom, put in turn into each cell's roomiest void and the roomiest that lies 4.5 Å or more from that, and the lowest way that was found out of the place in which it comes to rest. That can be the site of a host atom, which it has pushed away. These are single hops, often uphill or with neighbours moving too, and not a path across the film.", "method": "Plane-wave PAW DFT in our DFT code, in neutral cells at the host's own lattice, with a Gaussian smearing of 0.1 eV and no vibrational terms. r²SCAN relaxed the atoms to about 0.025 eV/Å, and ran climbing-image elastic bands to 0.06, at the one k-point (¼, ¼, ¼) and without the program's default test that a top has only one unstable direction. Its energies are single points with a search for lower electronic states, on a shifted 2×2×2 mesh, with a smooth cutoff centred on 510 eV, and are extrapolated to no smearing. PBEsol and RPBE have the same structures, scaled to the host's volume in that functional, with no relaxation or search of their own, so a very low barrier can come out negative. They start from r²SCAN's state, or for a foreign guest from V to Ni afresh, with a moment on it.", "search": "The learned potential PET-MAD-S 1.6 let the guest fall, up to six times, to any lower state that it found within 2 Å or behind a barrier under 0.3 eV. It then pulled it in up to 16 directions until it rested in a well 2 Å or more away, and relaxed up to six of those paths. r²SCAN ran up to four of the lowest. From r²SCAN's start, another learned potential then made bands to up to 32 points around the guest, and r²SCAN ran up to three of the lowest. Where r²SCAN met a lower start, both searches proposed again from there, for up to six rounds in all. r²SCAN's lowest band from the last start that moves the guest 1.8 Å or more is given, with any that ends in a well preferred.", "definitions": "The solution energy is the cell's with the guest, less the host's and that of an atom of the guest's element. Where the host relaxed to a lower state once the guest was taken out, that state is the reference (host_settled_by_eV). The barrier is the path's top over its start, and the top over the element is the sum of those two. Any settling of the glass along the path counts in its top and end. Where the guest's resting place includes the chief moves of a still lower state, which the same cell reached once a guest was taken out in another run, that one is the reference (host_settled_in_another_run_by_eV). An element's reference is its crystal, relaxed in each functional: double hexagonal close-packed La. A rate is (kT/h) exp(−barrier/kT), with that prefactor assumed, for a guest that is already at the start. It ignores the hop back, and so is no rate of diffusion. Neighbours lie within 0.45 Å of the sum of the two covalent radii. Charges and volumes are Bader's, and are null where the program warned of unstable basins at or beside the guest, and for Be, whose charges proved erratic. Moments are Hirshfeld's, and in a host that is otherwise no magnet a small one on the cell alone may be an artefact. atoms_near lists those within 3.6 Å of the guest, by their x, y and z from it in Å. band is at the one k-point, and gives each image's distance of the guest from its start in Å, and its energy in eV. Of the other bands, an unfinished one was usually stopped as too high, so its top is no saddle, and one to no well ends under 0.05 eV below its top. band's_warnings are the program's own codes. estimated_change_at_a_relaxed_volume_eV comes from the pressures and the bulk modulus, and isn't included in any value.", "lab_check": "This missed its check. It rests on three loose measurements of Cu's activation energy, with a mark of 25% on average. The last probably includes the energy of solution, and our mean top over the element is 58% under it. We found no value that we could use for amorphous Ta–N, Ta–Si–N, Ti–Si–N, W–N or a carbide. In 32 scored cases in metallic glasses the same barrier was on average 53% off, and too low in all. So these single hops' barriers and rates shouldn't be taken for those of long-range diffusion. No solution energy was checked.", "known_errors": "Sites differ, so in nitrides and carbides a case's mean solution energy has a standard error of about 0.24 eV (34% of its typical size), and its mean barrier one of 0.23 eV (18%). In other hosts those are 0.16 eV (26%) and 0.18 eV (16%). A missed path leaves a barrier too high, and a missed site leaves a solution energy too high and usually its barrier too low. A settling of the glass that no run exposed counts as binding, and leaves a solution energy too low. The later rounds of the search lowered the first round's top by over 0.1 eV in 161 of 791 voids. In 5% of hops the motion across the top is chiefly the host's, so the barrier of the guest's own step may differ. In 15 cases, a search twice as hard from another seed moved 90 solution energies by a mean of 0.24 eV (31% of their mean size): 22 down and 14 up by over 0.1 eV, and at worst by 2.0. It moved 88 barriers by a mean of 0.29 eV (22% of their mean size): 22 down and 24 up by over 0.1 eV, and at worst by 2.5. It moved those 15 cases' mean barriers by a mean of 0.16 eV (12% of their mean size). Going from the one k-point to the mesh moved 1309 barriers of voids and vacancies by a mean of 0.05 eV (5% of their mean size), and a 3×3×3 mesh then moved 16 voids' barriers by a mean of 0.02 eV (1% of their mean size). VASP's r²SCAN, on the same structures, differed from 23 barriers by a mean of 0.005 eV (0.5% of their mean size). The test of a top's order left 13 voids' barriers unchanged, 12 of them in metallic glasses. Three more, in trial cells of nitrides, gave no comparison, as the repeat found a lower start. No larger cell was tried.", "the_host": {"cells": "3 periodic cells with no surface, chosen from four or five for a low energy and no strong Bragg peak, though so small a cell can be partly ordered or demixed. Learned potentials quenched them from the melt (NEP89, under 1 GPa, at about 8 and 10 K/ps; PET-MAD-S 1.6 at about 200 K/ps). The learned PET-MAD-S 1.6 annealed each briefly and kept whichever of 550 or more local disturbances, swaps of unlike atoms among them, lowered it, and r²SCAN relaxed it to about zero stress. Such a glass can still settle further, and a deposited film can be more porous, less pure or crystalline.", "atoms_in_a_cell": {"Al": 30, "C": 40, "Ti": 40}, "in_r²SCAN_without_spin": {"density_g_cm3": 3.9, "one_cell's_rough_bulk_modulus_GPa": 140, "states_at_the_Fermi_level_per_eV_and_atom": 0.38}}, "over_the_voids": {"solution_energy_eV": {"count": 6, "mean": {"r²SCAN": 0.38, "PBEsol": 0.2, "RPBE": 0.43}, "r²SCAN's_range": [-0.14, 0.92], "r²SCAN's_standard_error": 0.17, "methods'_agreement_beyond_0.05_eV": {"on_each_member's_sign": {"agree": 2, "disagree": 2, "too_close_to_tell": 2}, "on_each_pair's_order": {"agree": 11, "disagree": 0, "too_close_to_tell": 4}}}, "barrier_eV": {"count": 6, "mean": {"r²SCAN": 1.8, "PBEsol": 1.71, "RPBE": 1.68}, "r²SCAN's_range": [1.03, 2.26], "r²SCAN's_standard_error": 0.18, "methods'_agreement_beyond_0.05_eV": {"on_each_member's_sign": {"agree": 6, "disagree": 0}, "on_each_pair's_order": {"agree": 11, "disagree": 2, "too_close_to_tell": 2}}}, "top_over_the_element_eV": {"count": 6, "mean": {"r²SCAN": 2.19, "PBEsol": 1.91, "RPBE": 2.1}, "r²SCAN's_range": [1.36, 2.73], "r²SCAN's_standard_error": 0.22, "methods'_agreement_beyond_0.05_eV": {"on_each_member's_sign": {"agree": 6, "disagree": 0}, "on_each_pair's_order": {"agree": 14, "disagree": 0, "too_close_to_tell": 1}}}}, "voids": [{"cell": 1, "solution_energy_eV": {"r²SCAN": 0.3, "PBEsol": -0.13, "RPBE": 0.28}, "barrier_eV": {"r²SCAN": 2.26, "PBEsol": 2.24, "RPBE": 2.09}, "top_over_the_element_eV": {"r²SCAN": 2.57, "PBEsol": 2.11, "RPBE": 2.37}, "end_over_start_eV": {"r²SCAN": 1.33, "PBEsol": 1.28, "RPBE": 1.26}, "log10_of_the_hop's_rate_per_s": {"100 °C": {"r²SCAN": -17.7, "PBEsol": -17.4, "RPBE": -15.4, "spread": 2.3}, "400 °C": {"r²SCAN": -3.8, "PBEsol": -3.6, "RPBE": -2.5, "spread": 1.3}}, "in_r²SCAN": {"start's_distance_from_the_void_Å": 0.9, "at_the_start": {"neighbours": {"Al": {"count": 5, "shortest_Å": 2.89, "mean_Å": 3.0}, "C": {"count": 3, "shortest_Å": 2.68, "mean_Å": 2.97}, "Ti": {"count": 9, "shortest_Å": 2.77, "mean_Å": 3.48}}, "charge_e": null, "moment_μB": 0.0, "atoms_near": "C -0.03 2.25 1.45; Ti 1.73 -1.92 0.99; Al 2.67 0.11 -1.10; Al -2.65 0.23 -1.13; Ti -0.90 2.47 -1.29; Al -2.61 -0.09 1.51; C 2.82 -0.05 1.19; Al -0.69 -2.93 0.55; Al -0.58 0.98 2.90; C 2.30 -1.96 -1.02; Ti 1.91 1.81 2.05; Ti 1.14 1.78 -2.81; Ti -1.13 -0.21 -3.38"}, "host_atoms_displaced_over_1_Å_at_the_start": {"Al": 2, "Ti": 1}, "rise_in_the_cell's_pressure_on_insertion_GPa": 2.45, "estimated_change_at_a_relaxed_volume_eV": {"solution_energy": -0.17, "barrier": -0.1}, "at_the_top": {"neighbours": {"Al": {"count": 5, "shortest_Å": 2.97, "mean_Å": 3.32}, "C": {"count": 4, "shortest_Å": 2.63, "mean_Å": 2.87}, "Ti": {"count": 10, "shortest_Å": 2.87, "mean_Å": 3.42}}, "charge_e": null, "moment_μB": 0.0, "atoms_near": "C 1.11 -2.35 -0.43; C 1.68 -0.40 2.08; Ti 0.61 -2.31 1.59; C -1.11 2.04 1.81; Al 1.91 0.50 -2.22; Al -1.92 -2.28 0.42; Ti -2.03 2.17 -0.77; Ti -0.22 1.72 -2.55; Ti 0.80 1.69 2.55; C 3.14 -0.21 -0.67; C -0.09 3.18 -1.10; Al 1.90 2.81 -0.61; Ti 3.13 1.02 1.22; Al -3.48 -0.28 -0.54; Ti 2.98 -1.72 0.81; Ti -0.47 -2.95 -1.96"}, "moving_most_across_the_top": "Al, 3.0 Å from the guest", "at_the_end": {"neighbours": {"Al": {"count": 4, "shortest_Å": 3.02, "mean_Å": 3.23}, "C": {"count": 3, "shortest_Å": 2.55, "mean_Å": 2.72}, "Ti": {"count": 11, "shortest_Å": 2.74, "mean_Å": 3.42}}, "charge_e": null, "moment_μB": 0.0}, "jump_Å": 1.89, "neighbours_left_behind": 6, "other_atoms_that_moved_over_1_Å": ["Al 2.6", "Al 1.6", "Al 1.2", "C 1.1"], "band": [[0.0, 0.0], [0.3, 0.15], [0.5, 0.72], [0.8, 1.87], [1.2, 2.19], [1.6, 1.9], [1.9, 1.49], [1.9, 1.6], [1.8, 1.33], [1.9, 1.49], [1.9, 1.31]], "other_bands'_tops_eV": ["2.29"], "moved_with_spin": false, "rise_in_the_cell's_pressure_from_start_to_top_GPa": 0.61}}, {"cell": 1, "solution_energy_eV": {"r²SCAN": 0.84, "PBEsol": 0.52, "RPBE": 0.84}, "barrier_eV": {"r²SCAN": 1.78, "PBEsol": 1.6, "RPBE": 1.63}, "top_over_the_element_eV": {"r²SCAN": 2.61, "PBEsol": 2.12, "RPBE": 2.48}, "end_over_start_eV": {"r²SCAN": 1.35, "PBEsol": 1.13, "RPBE": 1.19}, "log10_of_the_hop's_rate_per_s": {"100 °C": {"r²SCAN": -11.1, "PBEsol": -8.8, "RPBE": -9.2, "spread": 2.3}, "400 °C": {"r²SCAN": -0.1, "PBEsol": 1.1, "RPBE": 0.9, "spread": 1.2}}, "host_settled_in_another_run_by_eV": {"r²SCAN": 0.21}, "in_r²SCAN": {"start's_distance_from_the_void_Å": 3.4, "at_the_start": {"neighbours": {"Al": {"count": 9, "shortest_Å": 3.05, "mean_Å": 3.3}, "C": {"count": 4, "shortest_Å": 2.58, "mean_Å": 2.79}, "Ti": {"count": 6, "shortest_Å": 3.0, "mean_Å": 3.54}}, "charge_e": null, "moment_μB": 0.0, "atoms_near": "C -1.71 1.77 0.77; C -1.03 0.81 -2.30; C 2.22 -0.90 1.16; Ti 2.38 1.12 1.43; Al -2.26 -2.02 0.31; Al -1.52 2.46 -1.22; Al -2.43 0.25 1.98; Ti -1.79 -1.18 -2.39; Al 3.19 -0.52 -0.49; C 1.54 2.86 0.38; C 1.00 1.09 2.96; Al 1.27 -1.24 2.82; Al 0.85 1.14 -3.06; Al 2.61 1.85 -1.12; Ti 0.06 2.88 1.82; Al -0.20 -3.29 -0.91; Al 0.77 -1.91 -2.89"}, "host_atoms_displaced_over_1_Å_at_the_start": {"Al": 7, "C": 1, "Ti": 2}, "rise_in_the_cell's_pressure_on_insertion_GPa": 2.97, "estimated_change_at_a_relaxed_volume_eV": {"solution_energy": -0.27, "barrier": 0.07}, "at_the_top": {"neighbours": {"Al": {"count": 7, "shortest_Å": 2.78, "mean_Å": 3.12}, "C": {"count": 4, "shortest_Å": 2.5, "mean_Å": 2.8}, "Ti": {"count": 7, "shortest_Å": 2.83, "mean_Å": 3.47}}, "charge_e": null, "moment_μB": 0.0, "atoms_near": "C -2.37 -0.61 -0.52; C 0.97 1.32 2.17; Al 2.76 -0.14 0.29; Al -2.46 1.28 0.27; Ti 0.13 2.57 -1.19; Al 0.51 -2.72 1.04; C 2.44 1.59 -0.68; C -0.40 1.17 -2.74; Al 0.55 -0.63 -2.89; Al -1.76 -1.85 2.00; Ti 1.54 -0.65 2.81; Ti -2.09 -0.48 -2.58; Al 0.26 3.16 1.45; Ti -0.86 1.35 3.12; C -2.41 -0.07 2.68"}, "moving_most_across_the_top": "Al, 2.8 Å from the guest", "at_the_end": {"neighbours": {"Al": {"count": 7, "shortest_Å": 2.74, "mean_Å": 3.11}, "C": {"count": 4, "shortest_Å": 2.63, "mean_Å": 2.75}, "Ti": {"count": 6, "shortest_Å": 2.75, "mean_Å": 3.36}}, "charge_e": null, "moment_μB": 0.0}, "jump_Å": 2.61, "neighbours_left_behind": 9, "other_atoms_that_moved_over_1_Å": ["Al 2.5", "Al 1.7", "Al 1.5", "Al 1.5", "Al 1.2", "Al 1.2"], "band": [[0.0, 0.0], [0.2, 0.34], [0.2, 0.55], [0.3, 1.15], [0.7, 1.74], [1.1, 1.76], [1.7, 1.48], [2.0, 1.71], [2.3, 1.81], [2.4, 1.58], [2.6, 1.46]], "other_bands'_tops_eV": ["2.56", "3.03 (unfinished)"], "moved_with_spin": false, "rise_in_the_cell's_pressure_from_start_to_top_GPa": -0.44}}, {"cell": 2, "took_the_site_of_a_host_atom": "Al", "solution_energy_eV": {"r²SCAN": 0.04, "PBEsol": -0.2, "RPBE": 0.24}, "barrier_eV": {"r²SCAN": 1.7, "PBEsol": 1.73, "RPBE": 1.5}, "top_over_the_element_eV": {"r²SCAN": 1.74, "PBEsol": 1.53, "RPBE": 1.74}, "end_over_start_eV": {"r²SCAN": 1.36, "PBEsol": 1.14, "RPBE": 1.11}, "log10_of_the_hop's_rate_per_s": {"100 °C": {"r²SCAN": -10.0, "PBEsol": -10.4, "RPBE": -7.4, "spread": 3.0}, "400 °C": {"r²SCAN": 0.4, "PBEsol": 0.2, "RPBE": 1.9, "spread": 1.7}}, "in_r²SCAN": {"start's_distance_from_the_void_Å": 3.6, "at_the_start": {"neighbours": {"Al": {"count": 12, "shortest_Å": 3.07, "mean_Å": 3.28}, "C": {"count": 1, "shortest_Å": 2.84, "mean_Å": 2.84}, "Ti": {"count": 3, "shortest_Å": 3.04, "mean_Å": 3.39}}, "charge_e": null, "moment_μB": 0.0, "atoms_near": "C -2.76 0.08 0.66; Ti -2.01 2.28 -0.03; Al 0.74 0.31 2.96; Al 1.13 -2.73 -0.94; Al -1.84 -0.18 2.49; Al 1.15 -2.24 1.85; Al -1.47 -1.94 -2.02; Al 0.66 3.04 -0.70; Al 3.07 0.19 1.06; Al 0.86 -1.01 -3.09; Al 2.98 -0.36 -1.66; Al 1.85 2.46 1.61; Ti -1.33 0.81 -3.11; Al 1.44 1.52 -2.84; Al -0.92 2.45 2.41"}, "host_atoms_displaced_over_1_Å_at_the_start": {"Al": 6, "C": 1}, "rise_in_the_cell's_pressure_on_insertion_GPa": 2.26, "estimated_change_at_a_relaxed_volume_eV": {"solution_energy": -0.17, "barrier": -0.06}, "at_the_top": {"neighbours": {"Al": {"count": 6, "shortest_Å": 2.84, "mean_Å": 3.17}, "C": {"count": 3, "shortest_Å": 2.62, "mean_Å": 2.67}, "Ti": {"count": 7, "shortest_Å": 3.06, "mean_Å": 3.43}}, "charge_e": null, "moment_μB": 0.0, "atoms_near": "C 0.51 -2.54 -0.44; C -1.95 1.16 1.41; C -1.87 0.08 -1.97; Al 2.35 -1.59 -0.09; Ti -2.65 1.46 -0.52; Ti -0.45 2.11 -2.27; Al -0.73 0.89 2.95; Al 1.81 0.37 -2.62; Al -0.46 -0.68 -3.12; Al 1.43 1.98 2.10; Ti 0.18 -2.88 1.57; Ti -2.58 -0.93 1.94; Al 1.95 -0.90 2.60; C -3.18 -0.30 -1.46"}, "moving_most_across_the_top": "C, 2.7 Å from the guest", "at_the_end": {"neighbours": {"Al": {"count": 6, "shortest_Å": 2.95, "mean_Å": 3.2}, "C": {"count": 5, "shortest_Å": 2.46, "mean_Å": 2.71}, "Ti": {"count": 9, "shortest_Å": 2.95, "mean_Å": 3.41}}, "charge_e": null, "moment_μB": 0.0}, "jump_Å": 2.65, "neighbours_left_behind": 6, "other_atoms_that_moved_over_1_Å": ["Al 3.5", "Al 2.3", "Al 2.2", "C 2.0", "Al 1.2"], "band": [[0.0, 0.0], [0.2, 0.28], [0.3, 0.63], [0.8, 0.92], [1.4, 1.11], [1.7, 1.47], [1.9, 1.85], [2.0, 1.77], [2.2, 1.8], [2.4, 1.64], [2.6, 1.45]], "other_bands'_tops_eV": ["1.85", "2.71 (unfinished)", "4.32 (unfinished)"], "moved_with_spin": false, "rise_in_the_cell's_pressure_from_start_to_top_GPa": 0.39}}, {"cell": 2, "solution_energy_eV": {"r²SCAN": -0.14, "PBEsol": -0.25, "RPBE": -0.02}, "barrier_eV": {"r²SCAN": 2.24, "PBEsol": 1.98, "RPBE": 2.08}, "top_over_the_element_eV": {"r²SCAN": 2.11, "PBEsol": 1.74, "RPBE": 2.06}, "end_over_start_eV": {"r²SCAN": -0.12, "PBEsol": -0.19, "RPBE": -0.21}, "log10_of_the_hop's_rate_per_s": {"100 °C": {"r²SCAN": -17.4, "PBEsol": -13.9, "RPBE": -15.3, "spread": 3.5}, "400 °C": {"r²SCAN": -3.6, "PBEsol": -1.7, "RPBE": -2.5, "spread": 1.9}}, "in_r²SCAN": {"start's_distance_from_the_void_Å": 3.6, "at_the_start": {"neighbours": {"Al": {"count": 10, "shortest_Å": 2.97, "mean_Å": 3.36}, "C": {"count": 2, "shortest_Å": 2.45, "mean_Å": 2.74}, "Ti": {"count": 3, "shortest_Å": 3.3, "mean_Å": 3.43}}, "charge_e": null, "moment_μB": 0.0, "atoms_near": "C -2.32 0.10 0.80; Al 1.93 0.34 2.23; C -1.84 -0.68 -2.31; Al -0.13 -1.70 -2.54; Al -0.37 -3.09 -0.23; Ti -3.06 0.67 -1.06; Ti -0.69 1.36 -2.99; Al 2.52 1.75 -1.41; Al -2.30 2.03 1.51; Al -1.97 -0.28 2.79; Al 1.72 2.87 1.03; Al -0.07 -1.89 2.99; Al 2.01 -2.72 -1.22"}, "host_atoms_displaced_over_1_Å_at_the_start": {"Al": 7, "C": 3}, "rise_in_the_cell's_pressure_on_insertion_GPa": 3.1, "estimated_change_at_a_relaxed_volume_eV": {"solution_energy": -0.32, "barrier": 0.05}, "at_the_top": {"neighbours": {"Al": {"count": 8, "shortest_Å": 2.99, "mean_Å": 3.25}, "C": {"count": 2, "shortest_Å": 3.1, "mean_Å": 3.12}, "Ti": {"count": 4, "shortest_Å": 2.7, "mean_Å": 3.54}}, "charge_e": null, "moment_μB": 0.0, "atoms_near": "Ti -1.42 0.27 -2.28; Al -0.49 -0.89 2.81; Al 1.96 -0.35 2.27; C -2.39 -0.92 1.75; C -2.72 1.18 -1.06; Al 1.09 2.19 2.00; Al -0.76 -2.69 -1.49; Al 3.04 0.92 0.14; Al 0.70 3.17 -0.73; C -2.47 -1.66 -1.57; C -0.42 2.38 -2.39; Al 0.76 -1.37 -3.08; Ti -3.44 -0.46 -0.04"}, "moving_most_across_the_top": "the guest", "at_the_end": {"neighbours": {"Al": {"count": 12, "shortest_Å": 2.94, "mean_Å": 3.25}, "Ti": {"count": 3, "shortest_Å": 3.33, "mean_Å": 3.68}}, "charge_e": null, "moment_μB": 0.0}, "jump_Å": 2.32, "neighbours_left_behind": 9, "other_atoms_that_moved_over_1_Å": ["Al 3.2", "Al 3.0", "Al 2.9", "Al 2.5"], "band": [[0.0, 0.0], [0.4, 0.51], [0.8, 2.15], [1.0, 2.27], [0.7, 1.95], [0.3, 1.05], [0.8, 1.8], [1.5, 2.29], [2.1, 2.06], [2.3, 0.77], [2.3, -0.06]], "moved_with_spin": false, "rise_in_the_cell's_pressure_from_start_to_top_GPa": -0.28}}, {"cell": 3, "solution_energy_eV": {"r²SCAN": 0.33, "PBEsol": 0.03, "RPBE": 0.27}, "barrier_eV": {"r²SCAN": 1.03, "PBEsol": 1.02, "RPBE": 1.04}, "top_over_the_element_eV": {"r²SCAN": 1.36, "PBEsol": 1.05, "RPBE": 1.31}, "end_over_start_eV": {"r²SCAN": 0.93, "PBEsol": 1.07, "RPBE": 0.97}, "log10_of_the_hop's_rate_per_s": {"100 °C": {"r²SCAN": -1.0, "PBEsol": -0.9, "RPBE": -1.2, "spread": 0.3}, "400 °C": {"r²SCAN": 5.4, "PBEsol": 5.5, "RPBE": 5.3, "spread": 0.2}}, "in_r²SCAN": {"start's_distance_from_the_void_Å": 1.7, "at_the_start": {"neighbours": {"Al": {"count": 6, "shortest_Å": 2.85, "mean_Å": 3.07}, "C": {"count": 4, "shortest_Å": 2.54, "mean_Å": 2.66}, "Ti": {"count": 7, "shortest_Å": 3.17, "mean_Å": 3.47}}, "charge_e": null, "moment_μB": 0.0, "atoms_near": "C 1.64 0.39 -1.90; C -2.56 0.42 0.50; C 0.25 1.82 1.94; C -1.38 -1.32 -2.03; Al -2.20 1.27 -1.29; Al 1.25 -2.33 1.37; Al 2.84 -0.78 -0.63; Al -2.18 -1.21 1.70; Ti 0.58 -1.15 -2.89; Ti 0.17 2.22 -2.30; Ti -1.68 1.53 2.28; Al 0.12 -0.52 3.21; Al 2.90 0.89 1.35; C 2.00 -2.69 -0.48; C 1.53 2.38 1.89; Ti -0.94 -3.18 -1.17"}, "host_atoms_displaced_over_1_Å_at_the_start": {"Al": 1}, "rise_in_the_cell's_pressure_on_insertion_GPa": 2.5, "estimated_change_at_a_relaxed_volume_eV": {"solution_energy": -0.19, "barrier": 0.06}, "at_the_top": {"neighbours": {"Al": {"count": 7, "shortest_Å": 2.77, "mean_Å": 3.08}, "C": {"count": 6, "shortest_Å": 2.6, "mean_Å": 2.95}, "Ti": {"count": 6, "shortest_Å": 3.1, "mean_Å": 3.66}}, "charge_e": null, "moment_μB": 0.0, "atoms_near": "C 1.69 -1.70 -1.00; C 0.61 -1.78 -1.99; Al 2.53 0.42 -1.05; C 1.18 1.49 -2.22; Al -2.62 -0.09 1.40; Al -1.77 1.93 -1.42; Al -0.31 0.87 2.90; C -1.92 -0.05 -2.37; Ti -1.51 -2.06 -1.75; C -0.04 2.75 1.45; Al 0.17 -2.16 2.36; C -2.93 1.46 0.11; Al 2.28 2.17 0.94; Ti 0.02 0.09 -3.30; Al -1.91 -2.54 1.01"}, "moving_most_across_the_top": "Al, 3.2 Å from the guest", "at_the_end": {"neighbours": {"Al": {"count": 9, "shortest_Å": 2.84, "mean_Å": 3.19}, "C": {"count": 3, "shortest_Å": 2.67, "mean_Å": 2.86}, "Ti": {"count": 5, "shortest_Å": 3.2, "mean_Å": 3.53}}, "charge_e": null, "moment_μB": 0.0}, "jump_Å": 2.11, "neighbours_left_behind": 8, "other_atoms_that_moved_over_1_Å": ["Al 2.1", "Al 1.5", "Al 1.3"], "band": [[0.0, 0.0], [0.1, 0.13], [0.2, 0.64], [0.4, 0.64], [0.6, 0.58], [1.1, 0.71], [1.3, 0.92], [1.4, 1.04], [1.6, 1.0], [1.9, 0.87], [2.1, 0.81]], "other_bands'_tops_eV": ["1.30", "2.31 (unfinished)"], "moved_with_spin": false, "rise_in_the_cell's_pressure_from_start_to_top_GPa": -0.47}}, {"cell": 3, "solution_energy_eV": {"r²SCAN": 0.92, "PBEsol": 1.23, "RPBE": 0.94}, "barrier_eV": {"r²SCAN": 1.82, "PBEsol": 1.67, "RPBE": 1.71}, "top_over_the_element_eV": {"r²SCAN": 2.73, "PBEsol": 2.9, "RPBE": 2.66}, "end_over_start_eV": {"r²SCAN": 1.64, "PBEsol": 1.42, "RPBE": 1.48}, "log10_of_the_hop's_rate_per_s": {"100 °C": {"r²SCAN": -11.6, "PBEsol": -9.6, "RPBE": -10.2, "spread": 2.0}, "400 °C": {"r²SCAN": -0.4, "PBEsol": 0.7, "RPBE": 0.3, "spread": 1.1}}, "in_r²SCAN": {"start's_distance_from_the_void_Å": 1.8, "at_the_start": {"neighbours": {"Al": {"count": 7, "shortest_Å": 3.07, "mean_Å": 3.39}, "C": {"count": 2, "shortest_Å": 2.76, "mean_Å": 2.91}, "Ti": {"count": 10, "shortest_Å": 3.2, "mean_Å": 3.63}}, "charge_e": null, "moment_μB": 0.1, "cell's_moment_μB": 0.6, "atoms_near": "C 2.63 0.23 -0.80; C -2.20 -0.62 -2.04; Al -1.08 -2.85 0.34; Ti -1.18 2.90 -0.66; Ti 1.91 2.01 -1.60; Al 0.39 0.54 3.26; Al 2.99 1.26 0.84; Al 1.07 3.11 0.88; Ti -0.78 0.28 -3.32; Ti 2.12 -0.81 -2.58; Al 0.30 -2.18 2.64; Al -3.28 0.89 0.90; Ti -2.27 -1.13 2.55"}, "host_atoms_displaced_over_1_Å_at_the_start": {"Al": 9, "C": 5, "Ti": 1}, "rise_in_the_cell's_pressure_on_insertion_GPa": 4.62, "estimated_change_at_a_relaxed_volume_eV": {"solution_energy": -0.64, "barrier": -0.09}, "at_the_top": {"neighbours": {"Al": {"count": 5, "shortest_Å": 2.93, "mean_Å": 3.21}, "C": {"count": 3, "shortest_Å": 2.58, "mean_Å": 2.93}, "Ti": {"count": 6, "shortest_Å": 3.24, "mean_Å": 3.53}}, "charge_e": null, "moment_μB": 0.0, "atoms_near": "C -2.37 -0.48 0.88; Al 1.44 2.53 0.24; Al 1.36 -1.82 -1.91; C 2.66 -0.39 -1.53; C -1.80 1.35 -2.16; Ti -0.53 -0.40 -3.18; Al 0.88 -0.37 3.11; Ti -1.89 1.05 2.50; Ti -3.22 0.67 -0.70; Al -0.77 -3.05 -1.26; Ti -1.69 -1.83 2.34; Al -2.91 -1.97 -0.37"}, "moving_most_across_the_top": "Al, 4.0 Å from the guest", "at_the_end": {"neighbours": {"Al": {"count": 7, "shortest_Å": 2.92, "mean_Å": 3.32}, "C": {"count": 2, "shortest_Å": 2.64, "mean_Å": 2.78}, "Ti": {"count": 7, "shortest_Å": 3.27, "mean_Å": 3.62}}, "charge_e": null, "moment_μB": 0.0}, "jump_Å": 2.59, "neighbours_left_behind": 10, "other_atoms_that_moved_over_1_Å": ["Al 3.0", "Al 2.9", "Al 2.8", "Al 2.6", "Al 2.3", "Al 1.9"], "band": [[0.0, 0.0], [0.4, 0.65], [0.9, 1.12], [1.2, 0.69], [1.4, 0.81], [1.6, 0.82], [1.5, 0.76], [1.6, 0.92], [1.9, 1.41], [2.2, 1.8], [2.6, 1.68]], "moved_with_spin": false, "rise_in_the_cell's_pressure_from_start_to_top_GPa": 0.3}}], "run_times": ["a search for paths on the learned potential PET-MAD-S 1.6 (111 atoms): 4,934 s on 16 vCPUs (AMD EPYC).", "r²SCAN relaxations and elastic bands in our DFT code, for a guest in a void, 11 runs (111 atoms): 27 to 89 s each on one H100.", "searches for saddles and their ends with a learned potential, and not DFT, 7 runs (111 atoms): 5 to 156 s each on one shared H100.", "searches for lower electronic states, and single points in r²SCAN, PBEsol and RPBE, in our DFT code, 6 runs (111 atoms): 73 to 92 s each on one H100.", "a search for paths on the learned potential PET-MAD-S 1.6, 2 runs (111 atoms): 2,870 to 2,883 s each on 4 vCPUs (AMD EPYC).", "r²SCAN relaxation of an element's crystal in our DFT code (4 atoms): 338 s on 8 vCPUs (AMD EPYC).", "PBEsol relaxation of an element's crystal in our DFT code (4 atoms): 19 s on 8 vCPUs (AMD EPYC).", "RPBE relaxation of an element's crystal in our DFT code (4 atoms): 20 s on 8 vCPUs (AMD EPYC).", "searches for lower electronic states, and single points in r²SCAN, PBEsol and RPBE, in our DFT code, 3 runs (110 atoms): 23 to 27 s each on one H200."]}